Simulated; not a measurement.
{"formula": "ZrGeTe3Se", "space_group": "Cmc2_1", "property": "refractive index and optical absorption", "method": {"name": "r²SCAN+rVV10 by independent particles, moved to HSE06's gap, without excitons, local fields, phonons or spin–orbit coupling", "program": "dft", "known_error": "In our tests on 54 crystals with direct gaps over 1.2 eV, it missed the refractive index measured below the gap by 3% on average, while Abbe numbers were about a quarter too high, and absorption near the edge was often only half the measured."}, "notes": ["Local fields would lower the index and the absorption most for light polarised perpendicular to its layers. In our tests on four layered semiconductors, that index less the one within the layers was 0.2 to 0.6 too high, so a large birefringence may be half the real one, and a small one many times too small or of the wrong sign. If p, d or f levels of Te form a band edge, spin–orbit coupling mixes them, which can brighten a weak or forbidden transition, though not one that parity forbids, and can shrink the spread between polarisations.", "Coordinates of k are in the reciprocal axes of the conventional cell.", "The remaining notes are on the crystal's structure and ground state.", "Without spin–orbit coupling, a narrow gap in r²SCAN+rVV10 of a compound of Sb, Te, Hg or Tl can be too wide as well as too narrow.", "With spin–orbit coupling a gap in r²SCAN+rVV10 is usually too narrow, so it needn't be nearer the real one than the gap without."], "caution": "Some of these results are doubtful; see the notes after them.", "values": {"refractive_index_at_long_wavelengths": 3.5, "electronic_permittivity": 12.3, "refractive_index_at_589_nm": 3.81, "refractive_index_at_589_nm_by_polarisation": {"along a": 3.5, "along b": 3.74, "along c": 4.18}, "birefringence_at_long_wavelengths": 0.387, "birefringence_at_589_nm": 0.673, "abbe_number": null, "onset_of_direct_absorption_at_1_per_μm_eV": 1.14, "onset_above_band_gap_eV": 0.21, "onset_of_direct_absorption_at_10_per_μm_eV": 1.55, "direct_absorption_at_589_nm_per_μm": 17, "efficiency_of_an_ideal_solar_cell_0.5_μm_thick_by_direct_absorption_percent": 25.2}, "structure": {"cell": {"a": 3.943, "b": 15.867, "c": 11.04}, "sites": [["Zr", "4a", 0, 0.1515, 0], ["Ge", "4a", 0, 0.2718, 0.1914], ["Te", "4a", 0, 0.1178, 0.7259], ["Te", "4a", 0, 0.2189, 0.4214], ["Te", "4a", 0, 0.4861, 0.4706], ["Se", "4a", 0, 0.3985, 0.6643]], "relaxed_in": "r²SCAN+rVV10", "starting_structure": "a calculated one from the Open Quantum Materials Database"}, "ground_state": {"method": "r²SCAN+rVV10", "program": "dft", "energy_above_hull_meV_per_atom": 47, "magnetic_order": "none"}, "notes_on_the_results": {"notes": ["Every transition is moved up by 0.34 eV, which makes the least direct gap 0.98 eV, as in HSE06. The band gap in HSE06 is 0.93 eV, and without phonons nothing is absorbed between the two.", "The transition across r²SCAN+rVV10's least direct gap, at the zone-boundary point k = (0, 1, 0), is forbidden or nearly so: its Kane energy 2|p|²/m is under 0.01 eV. The first transition at that point whose mean Kane energy is 1 eV or more lies 0.61 eV higher.", "Some polarisation reaches 1 per μm at 1.13 eV, and at 1.39 eV all of them do, a spread of 0.26 eV. By axis, it is first reached at 1.13 eV along a, 1.39 eV along b and 1.13 eV along c.", "Up to 8 eV, the mean ε₂, smoothed by 0.1 eV, has peaks of 16 at 3.4 eV and 14 at 5.1 eV.", "Light of 589 nm lies above the direct gap, so the index there is the real part of a complex one, which we haven't tested and which can change fast with the wavelength. The mean index rises by 0.0689 from 656 to 486 nm, for an Abbe number of 40.7, which doesn't count, since the crystal absorbs at or near those wavelengths.", "Sunlight (AM1.5G) offers 51.8 mA/cm² above the band gap of 0.93 eV, of which a film 500 nm thick on a mirror, with no reflection at its front, absorbs 43.0. With only the radiative loss of a perfect absorber with that gap, a film's efficiency would be 25.2%.", "Spin–orbit coupling, which is left out, narrows the least direct gap by 0.19 eV, and may move the onsets by as much.", "The onsets share the error of HSE06's gap. In our tests on 27 semiconductors to which it gave under 1 eV, HSE06 missed the measured gap by 0.2 eV on average."]}, "run_times": {"this_property": ["HSE06 single point with band energies (12 atoms, 81 k-points, bands at 8 k-points): 40 s on 16 vCPUs (AMD EPYC).", "r²SCAN+rVV10 single point with independent-particle optics (12 atoms, 120 k-points, 60-point k-mesh for the optics, 162 bands, k·p interpolation between the k-points): 2.7 min on 4 vCPUs (Intel Xeon).", "r²SCAN+rVV10 single point with independent-particle optics (12 atoms, 120 k-points, 1 k-point for the optics, 30 empty bands): 2.1 min on 4 vCPUs (Intel Xeon).", "Together these used 30 vCPU-minutes."]}}